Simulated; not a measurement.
{"formula": "LiYF4", "space_group": "I4_1/a", "property": "sound speeds, the Debye temperature, and rough estimates of the thermal conductivity", "method": {"name": "Christoffel's equation for sound, starting from the crystal as relaxed in vdW-DF-cx", "program": "VASP 6.6.1", "run_in": "vdW-DF-cx", "by_quantity": ["Debye temperature, longitudinal speed of sound, transverse speed of sound: vdW-DF-cx, from the elastic constants"], "in_general": "The elastic constants, from strained cells in the ground state's own method, give the speeds and the Debye temperature. Cahill's model gives the conductivity of a glass, and Slack's formula a rough one for the crystal, with no scattering calculated and the anharmonicity guessed from Poisson's ratio. In our test on 51 measured crystals, with r²SCAN's elastic constants, Slack's was typically off by a factor of 2.6, either way. The ground state's own program gives the stresses. Our own scripts fit the elastic constants to them, and apply the published formulas.", "as_run": ["These runs relaxed the crystal again, and strained it, with the PAW file Y_sv."]}, "structure": {"origin_choice": 2, "cell": {"a": 5.194, "c": 10.721}, "sites": [["Li", "4a", 0, 0.25, 0.125], ["Y", "4b", 0, 0.25, 0.625], ["F", "16f", 0.1664, 0.0318, 0.7934]], "relaxed_in": "vdW-DF-cx", "starting_structure": "a measured one from the Crystallography Open Database"}, "values": {"longitudinal_sound_speed_of_a_polycrystal_in_km/s": 5.61, "shear_sound_speed_of_a_polycrystal_in_km/s": 2.83, "Debye_mean_of_the_sound_speeds_in_km/s": 3.14, "highest_sound_speed_in_any_direction_in_km/s": 6.39, "lowest_sound_speed_in_any_direction_in_km/s": 1.85, "acoustic_impedance_of_a_polycrystal_in_MRayl": 22.1, "Debye_temperature_from_the_elastic_constants_in_K": 408, "least_lattice_thermal_conductivity_at_300_K_by_Cahill's_model_in_W/(m_K)": 1.04, "lattice_thermal_conductivity_at_300_K_by_Slack's_formula_in_W/(m_K)": 2.2}, "notes_on_the_results": {"notes": ["Sound, from the elastic constants by VASP's vdW-DF-cx: in a polycrystal 5.61 km/s lengthwise and 2.83 in shear, from a bulk modulus of 82.0 GPa, a shear modulus of 31.6 GPa and a density of 3.95 g/cm³. Its acoustic impedance is 22.1 MRayl.", "The three waves' speeds in km/s are 5.56, 3.11 and 2.20 along a; 6.39, 3.11 and 3.11 along c. Over all directions they range from 1.85 to 6.39.", "Debye temperature: 408 K, from a mean speed of 3.14 km/s, which is over the single crystal's directions and weights the slowest waves most.", "Cahill's model gives 1.04 W/(m K) at 300 K for the conductivity that its lattice would have as a glass, which is roughly the least that it could have.", "Slack's formula gives 2.2 W/(m K) at 300 K, for 12 atoms in the primitive cell and a Grüneisen parameter of 1.97, which is only guessed from Poisson's ratio, 0.33. No scattering of phonons was calculated.", "These runs relaxed the crystal again, and strained it, with the PAW file Y_sv. The structure given here is from a relaxation with Y_sv_GW, and its volume is within 0.1% of theirs."]}, "run_times": {"this_calculation": ["VASP, vdW-DF-cx single point for the elastic constants, 2 runs (12 atoms): 32 s (32 k-points, spin-polarised, light settings) and 2.5 min (128 k-points) on 16 vCPUs (AMD EPYC).", "VASP, vdW-DF-cx relaxation for the elastic constants (12 atoms, 32 k-points, 3 steps): 92 s on 16 vCPUs (Intel Xeon).", "The learned potential PET-OMat, finite-difference Hessian to precondition DFT's relaxation for the elastic constants, 5 runs (12 atoms): 13 to 15 s each on 4 vCPUs, summing to 72 s.", "VASP, vdW-DF-cx relaxation in a fixed cell for the elastic constants, 5 runs (12 atoms, 128 k-points): from 67 s (1 step) to 6.2 min (3 steps) on 16 vCPUs (AMD EPYC), summing to 18 min.", "Together these used 6.0 vCPU-hours."]}}